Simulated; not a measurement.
{"film": "amorphous In–Ga–Zn oxide (In:Ga:Zn = 5:1:6)", "defect": "one H in an oxygen vacancy", "method": "Plane-wave PAW DFT in VASP 6.6.1, with the potentials In_d, Ga_d_GW, Zn, O and H, at 450 eV, in a periodic amorphous cell of about 72 metal atoms, made self-consistent at the one k-point (¼, ¼, ¼). Each run begins with a rough one in PBEsol, which in a charged cell gives a BRMIX warning, as it starts from neutral atoms. Every run is a single point at a structure that r²SCAN relaxed in our DFT code, in a cell that a learned potential had quenched. A defect's structure is a minimum from a search about one site. It needn't be the lowest there, nor its charge the stable one. The cell has one defect for about 100 O, and a uniform background cancels any charge. Its O are matched to the perfect film's by the least movement, which also names any vacant site, and a distance from the defect is from the nearest of that site and its H. r²SCAN and LAK are meta-GGAs, and HSE06 is a screened hybrid. A shift is a core electron's binding energy, as XPS sees it, less its element's mean in the perfect cell. An initial-state shift has no hole, and is that of the depth of r²SCAN's 1s level, for the metals too. A shift with the hole comes from the cost in total energy of taking an electron from one atom's O 1s, In 3d, Ga 2p or Zn 2p shell and out of the cell, while the valence electrons relax, without spin, and the atoms and the other core electrons are held. That cost less the 1s level's depth is set against its mean over eight O, or two atoms of that metal, drawn at random from the perfect cell, and the difference is added to the initial-state shift. A defect's cell is aligned with the perfect one on the levels of the half of the atoms that lie furthest from the defect. The atoms described are any hydroxyl's O, the nearest metal to any H on metal and, where electrons are trapped, the nearby metal or pair of metals whose spheres gain most s electrons in r²SCAN. Beside an H, those must also match the metals that hold the electrons in our DFT code. If that leaves no O or no metal, the most changed one is added, which is that within 4 Å whose 1s level the defect moves most, up or down. In, Ga and Zn count as bonded to O within 2.65, 2.35 and 2.5 Å, and to H within 2.45, 2.2 and 2.25, and H to O within 1.3.", "film's_making": "The film is modelled by 7 cubic, periodic and stoichiometric cells of 162 atoms, with no surface and no hydrogen of their own. A learned potential cooled each from a melt, at 10 K/ps from 1,900 to 700 K, at no pressure. 1 more of this film's cells was dropped for beginning to crystallise. r²SCAN relaxed the cells to zero pressure, though a cube keeps a shear stress of about 1 GPa, and aged them: it put a vacancy (neutral, and +2) or a proton at each O, or a hydride beside each metal atom, relaxed, undid that and relaxed again, and kept any form that was over 0.04 eV lower with no O–O or metal–metal bond. A wider search can still find lower ones. A sputtered or ALD film isn't made so, and its structure may differ.", "known_errors": "An initial-state shift can have the wrong sign beside a defect: in our first 450 or so defects, r²SCAN's hole added 0.4 to 1.0 eV at a hydroxyl, and took 0.3 to 1.0 eV from a metal with trapped electrons, 0.2 ± 0.1 from a hydride's metal and 0.1 ± 0.2 from an O beside a vacancy. Beside a charged defect that was alone, with no free carriers, the shifts would be roughly 0.2 eV higher for each positive charge and lower for each negative one, which can be 100% of them, and that isn't added. The few drawn atoms leave the zero of the shifts with a hole unsure by about 0.04 eV, or 8% of a shift of 0.5 eV. In five defects' cells, a cutoff of 600 eV or four k-points moved r²SCAN's shifts by at most 0.01 eV, or 2% of their mean size. Between gases, such shifts were within about 5% of those of PySCF with all electrons, though each metal had only two or three gases. No larger cell was tried, and no second code has repeated a film.", "lab_check": "Against hydroxyls' measured O 1s shifts in eight crystalline hydroxides and oxyhydroxides, r²SCAN's were 14% (0.16 eV) off on average, mostly too small, which passes our bar of 25%. LAK's and HSE06's were 12% off. In amorphous InGaZnO₄, ZnGa₂O₄ and ZnAl₂O₄, seven separations of O 1s from a metal's line, less the same in that metal's own oxide, were 92% (0.23 eV) off in r²SCAN, which misses that bar, though the sources themselves scatter by 0.1 to 0.3 eV. The shifts of metal–metal bonds in GaSe and InSe had the right sign and were 33% too small, but are too few for a test. No shift at a vacancy or a hydride was checked.", "series": "XPS shifts: single H atoms in oxygen vacancies in amorphous In–Ga–Zn oxide (In:Ga:Zn = 5:1:6)", "cell": {"name": "cell 7, site 100", "atoms_with_no_defect": "In30 Ga6 Zn36 O90", "side_Å": 12.73, "film's_density_g/cm³": 6.14}, "charge": "−1", "hydrogen_is": "H on metal", "metals_about_the_vacant_site_in_the_perfect_film": "In3Zn", "atoms_within_4_Å_of_the_defect_or_described_below,_by_their_numbers_in_this_cell,_xyz_in_Å": "the vacant site: -0.22 0.46 0.09; H 161: 0.00 0.00 0.00; Zn 48: 0.40 0.43 -1.49; In 0: 0.30 0.40 1.89; O 125: -1.37 1.74 1.73; O 111: 1.38 -1.43 1.56; O 123: -1.02 1.86 -1.87; In 20: -1.18 2.93 -0.09; Zn 36: 1.80 -2.09 -0.35; O 96: -0.16 -0.65 -2.96; O 116: 1.95 1.58 -1.73; O 73: 2.18 1.30 1.77; Zn 38: 2.34 2.29 0.05; O 160: -2.62 -1.40 -1.08; In 28: -2.35 0.26 -2.27; O 98: 0.84 3.54 0.24; In 14: -2.87 -0.31 1.95; O 81: 3.24 -0.79 -0.47; O 146: -1.61 -1.90 2.42; O 122: 0.74 -3.56 0.06; In 23: 3.32 -0.54 1.77; O 104: 0.12 0.11 3.90; Zn 39: -3.90 1.52 0.59; Zn 46: 0.33 -2.56 -2.95", "about_this_form": ["A wider search in r²SCAN has since found a lower form at this site and charge.", "Its H is bonded as at charge +1, and metals nearby trap the two further electrons. Except in Ga-rich films with no In, such forms nearly always lie over their site's form at +1 in HSE06, even with the Fermi level at the conduction edge."], "atoms": [{"line": "O 1s of atom 160", "is": "the most changed O within 4 Å", "neighbours_(and_how_many_O_each_metal_has)": "Zn at 1.90 Å (4 O), Zn at 2.01 Å (5 O), In at 2.06 Å (5 O)", "from_the_defect_Å": 3.16, "in_the_perfect_film": "Zn at 1.92 Å (4 O), In at 2.11 Å (5 O), In at 2.18 Å (5 O), Zn at 2.40 Å (5 O)", "moved_from_there_Å": 0.54, "initial-state_shift_in_r²SCAN_eV": -0.91, "of_which_the_change_from_the_perfect_film_eV": -0.76, "shift_with_the_hole_eV": {"r²SCAN": -0.96, "LAK": -0.99, "HSE06": -1.02}}, {"line": "Zn 2p of atom 48", "is": "the nearest metal to an H on metal", "neighbours": "O at 1.91, 1.95 and 2.04 Å; H at 1.60 Å; nearest metal In at 2.86 Å", "from_the_defect_Å": 1.6, "in_the_perfect_film": "O at 1.98, 1.99, 1.99 and 2.00 Å; nearest metal Zn at 2.74 Å", "moved_from_there_Å": 0.82, "initial-state_shift_in_r²SCAN_eV": 0.86, "of_which_the_change_from_the_perfect_film_eV": 0.61, "shift_with_the_hole_eV": {"r²SCAN": 0.45, "LAK": 0.42, "HSE06": 0.44}}, {"line": "In 3d of atom 14", "is": "a metal with a share of the trapped electrons", "neighbours": "O at 2.08, 2.16 and 2.55 Å; nearest metal Zn at 2.50 Å", "from_the_defect_Å": 3.32, "in_the_perfect_film": "O at 2.06, 2.11, 2.16, 2.16 and 2.23 Å; nearest metal Zn at 3.07 Å", "moved_from_there_Å": 3.02, "s_electrons_gained_in_r²SCAN": 0.26, "initial-state_shift_in_r²SCAN_eV": 0.53, "of_which_the_change_from_the_perfect_film_eV": 0.58, "shift_with_the_hole_eV": {"r²SCAN": 0.0, "LAK": -0.01, "HSE06": -0.02}}, {"line": "Zn 2p of atom 39", "is": "a metal with a share of the trapped electrons", "neighbours": "O at 1.94, 1.95 and 2.03 Å; nearest metal In at 2.50 Å", "from_the_defect_Å": 3.86, "in_the_perfect_film": "O at 1.92, 1.96, 2.02 and 2.09 Å; nearest metal Zn at 2.81 Å", "moved_from_there_Å": 0.6, "s_electrons_gained_in_r²SCAN": 0.07, "initial-state_shift_in_r²SCAN_eV": 0.65, "of_which_the_change_from_the_perfect_film_eV": 0.24, "shift_with_the_hole_eV": {"r²SCAN": 0.13, "LAK": 0.07, "HSE06": 0.08}}], "other_atoms_within_4_Å": {"columns": "the atom (and its neighbours), its distance from the defect in Å, its initial-state shift in r²SCAN, and the change in that from the perfect film, in eV", "rows": ["In 0 (4 O and 1 H, was 5 O) 1.88 0.00 0.04", "O 125 (In4, was In3Zn) 2.38 0.32 0.08", "O 111 (In2Zn2) 2.53 -0.50 -0.04", "O 123 (In2Zn, was In3Zn) 2.53 0.19 0.16", "In 20 (5 O) 2.65 0.19 -0.23", "Zn 36 (4 O, was 5 O) 2.78 0.32 0.18", "O 96 (In2Zn2) 3.03 -0.08 -0.21", "O 116 (InZn3) 3.04 0.70 0.48", "O 73 (In3Zn) 3.05 -0.15 -0.13", "Zn 38 (4 O) 3.15 0.04 -0.03", "In 28 (5 O) 3.18 -0.18 -0.24", "O 98 (In3Zn) 3.26 0.21 -0.25", "O 81 (InZn3) 3.37 -0.01 0.14", "O 146 (In2Zn) 3.47 -0.13 0.17", "O 122 (InZn2, was In2Zn2) 3.64 -0.81 -0.54", "In 23 (6 O) 3.80 -0.58 -0.14", "O 104 (In2Zn) 3.85 -0.62 -0.21", "Zn 46 (4 O) 3.92 -0.27 0.03"]}, "initial-state_shifts_in_r²SCAN_of_the_cell's_89_O": {"mean_change_from_the_perfect_film_of_the_12_within_4_Å_eV": -0.09, "greatest_eV": {"here": 0.75, "at_the_same_sites_in_the_perfect_film": 0.75}, "number_over_+0.8_eV": {"here": 0, "at_the_same_sites_in_the_perfect_film": 0}}, "rough_addition_to_the_shifts_beside_the_defect_if_it_were_alone,_with_no_background_or_free_carriers,_as_a_point_charge_in_the_film's_calculated_static_permittivity_eV": -0.2, "mean_seconds_for_one_hole_on_16_vCPUs,_with_the_last_two_starting_from_r²SCAN's_orbitals": {"the start in PBEsol": 235, "r²SCAN": 419, "LAK": 536, "HSE06": 2751}, "run_times": ["r²SCAN ground state, with core levels and field gradients, in VASP, 2 runs (162 atoms): 623 to 725 s each on 16 vCPUs (AMD EPYC, Intel Xeon).", "single points with a core hole in r²SCAN, then LAK, then HSE06, in VASP, 4 runs (162 atoms): 2,994 to 4,492 s each on 16 vCPUs (AMD EPYC, Intel Xeon).", "LAK ground state, with core levels and field gradients, in VASP (162 atoms): 514 s on 16 vCPUs (AMD EPYC).", "HSE06 ground state, with core levels and field gradients, in VASP (162 atoms): 2,144 s on 16 vCPUs (Intel Xeon)."]}